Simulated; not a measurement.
{"material": "perovskite CaHfO₃, as a (001) film at +3% biaxial strain", "wanted": "its permittivity, soft modes and gap, as a capacitor's dielectric", "series": ["perovskite CaMO₃, as a (001) film at +3% biaxial strain: M changes", "perovskite AHfO₃, as a (001) film at +3% biaxial strain: A changes", "perovskite CaHfO₃, as a (001) film under biaxial strain: the strain changes"], "method": "Plane-wave PAW DFT in VASP 6.6.1 (a patched build, r10), at 0 K and without spin, in a neutral periodic cell, Ca₄Hf₄O₁₂. It has a cutoff of 600 eV, mostly the GW potentials, a correction for Pulay stress, and 16 k-points, moved a quarter of a step off Γ. The learned potential PET-MAD searched for distortions from 34 shaken starts, in 2 orientations, and PBEsol relaxed its lowest minimum. Each functional relaxed the atoms and the lattice itself, and went on downhill wherever a vibration at Γ was unstable, alone or with a strain, whose stiffness was taken from the learned potential. So only distortions with this cell's period were tried. The film is a bulk cell with no surfaces, which can stretch and shear out of its plane. Its strain is counted from the stress-free cell's lattice in the same functional, made cubic at its own volume, and is positive in tension. Force constants are by central differences: along all 57 directions in PBEsol, and along the soft and polar ones (11 in r²SCAN+rVV10 and 11 in the LDA) in the others, with PBEsol's between the rest. Optical permittivities and Born charges are by perturbation theory, which VASP doesn't have for meta-GGAs. So each permittivity that is labelled r²SCAN+rVV10 has that functional's structure and forces, but PBEsol's optical part and Born charges on that structure. For fields of 1 MV/cm, the atoms are relaxed at fixed strain under the field's forces on their zero-field Born charges, with the symmetry that the field leaves. Gaps are on a finer mesh through Γ. A hybrid's is for the r²SCAN+rVV10 structure, as PBEsol's gap there plus the hybrid's change from it on a coarse mesh. The dielectric-dependent hybrid is PBE0 with its share of exact exchange set to 1 over PBEsol's mean optical permittivity there.", "definitions": "Permittivities are relative and at fixed strain, for one domain with classical ions at 0 K, and have no part from moving walls, hopping defects or carriers. a, b and c are the conventional axes of the ideal perovskite structure, as this cell deforms them. Where it shears them, values along a, b and c are along the three perpendicular directions that lie nearest to them. A mean is a third of the trace. A numerical range is for every force constant being 0.1 eV/Å² stiffer or softer, and a permittivity is given as over a value where a direction that carries a dipole is too flat to resolve. The permittivity between two fields is the change in electric displacement over the change in field, each applied to the relaxed cell. An axis's soft mode is the lowest transverse vibration that gives at least a tenth of the ions' permittivity along it, or else the one that gives most. Where several give about a tenth, a slight change in the forces can change which that is. Even with no strain, a film's plane can split equal vibrations, and so their share. A negative frequency is an imaginary one. A polar distortion is one that allows a polarisation which the ions on their ideal sites wouldn't, and may be only a dopant's off-centring. Shifts are from the nearest ideal sites, less the anions' mean shift. Their polarisation has no part from the electrons, and includes that of the atoms that move around a dopant or vacancy, which isn't ferroelectricity. Space groups hold within 0.012 Å, and coordinations are Hoppe's effective ones. A cell's framework is the bonds of the cations on Hf's sites, up to 1.3 times each one's mean length. The cell counts as its phase while it keeps most of the ideal framework's bonds, gains few others, and keeps roughly its shape, so it may be tilted, distorted, or rebuilt around a dopant.", "known_errors": ["Against measurements, where the first method is judged by marks that were set beforehand. In these checks alone, a cell with any polar distortion counts as having a 1/ε of 0, since none of the measured crystals is ferroelectric.", "1/ε of zirconates, hafnates, scandates and like perovskites at room temperature, in r²SCAN+rVV10, PBEsol and the LDA: 22 values are off by a mean 10%, 13% and 11%, or with signs −2.5%, −8% and −2.3% (mark 20%). That passes.", "1/ε between undoped oxides or their axes, in r²SCAN+rVV10, PBEsol and the LDA: 20 changes are off by 23%, 24% and 26% of their mean size (mark 50%); the sign is right in 20, 20 and 20 of 20 (mark 80%). That passes. Scored again afterwards, with each polar cell's own permittivity: 20 changes are off by 24%, 26% and 26% of their mean size; the sign is right in 20, 19 and 20 of 20.", "Anatase's soft mode under strain, with no measurement on strained rutile, in r²SCAN+rVV10, PBEsol and the LDA: 3 changes are off by 113%, 121% and 62% of their mean size (mark 50%); the sign is right in 3, 3 and 3 of 3 (mark 100%). That misses.", "The permittivity in a field has no check against measurements for such oxides.", "Undoped oxides' soft modes at room temperature, in r²SCAN+rVV10, PBEsol and the LDA: 11 values are off by a mean 17%, 27% and 15%, or with signs −14%, −27% and −9% (mark 15%). That misses.", "Lattice constants from rutile to RuO₂, IrO₂ and SnO₂, in r²SCAN+rVV10, PBEsol and the LDA: 6 changes are off by 10%, 17% and 16% of their mean size (mark 20%); the sign is right in 6, 6 and 6 of 6 (mark 100%). That passes.", "Undoped oxides' lattice constants at room temperature, in r²SCAN+rVV10, PBEsol and the LDA: 12 values are off by a mean 0.2%, 0.3% and 1.2%, or with signs −0.2%, −0.3% and −1.2% (mark 0.5%). That passes.", "Undoped oxides' optical permittivity, which for the first method is PBEsol's on its structure, in r²SCAN+rVV10, PBEsol and the LDA: 7 values are off by a mean 15%, 16% and 15%, or with signs 15%, 16% and 15% (mark 10%). That misses.", "Undoped oxides' gaps, mostly optical ones, in HSE06, the dielectric-dependent hybrid, r²SCAN+rVV10, PBEsol and the LDA: 18 values are off by a mean 8%, 6%, 29%, 42% and 40%, or with signs −2.6%, 3.0%, −29%, −42% and −40% (mark 10%); 11 changes are off by 38%, 20%, 38%, 48% and 43% of their mean size (mark 50%); the sign is right in 10, 11, 10, 9 and 10 of 11 (mark 80%). That passes.", "A ferroelectric cell's permittivity is that of one frozen domain. So a dopant or strain that makes it more polar can lower it here, and yet raise it at room temperature, by bringing the Curie point nearer. No such permittivity has a check against measurements.", "A finer k-mesh moved a soft mode's force constant by up to 0.1 eV/Å² in rutile, anatase and SrTiO₃, which is about 3% of a permittivity of 100, and 30% of one of 1,000. Equivalent axes can differ by as much. Four cases were repeated whole on finer meshes, which moved their gaps by under 1%.", "In the first 63 repeats in Quantum ESPRESSO, with other potentials, PBEsol's 1/ε differed by a median 3%. Soft crystals differed more: KTaO₃'s permittivity was about 330 here and 2,500 there, and BaO's 109 and 75.", "The learned potential slightly favours polar forms. Of the first 135 cells that were searched again from another seed, two ended lower, by 1 and 4 meV per formula unit. "], "static_permittivity_normal_to_the_film": {"r²SCAN+rVV10": 21.5, "PBEsol": 23.4, "LDA": 21.7}, "static_permittivity_along_a_b_c": {"r²SCAN+rVV10": [41.4, 87.9, 21.5], "PBEsol": [49.2, 133, 23.3], "LDA": [43.0, 124, 21.6]}, "mean_static_permittivity": {"r²SCAN+rVV10": 50.2, "PBEsol": 68.5, "LDA": 62.9}, "optical_permittivity_along_a_b_c": {"PBEsol on the r²SCAN+rVV10 structure": [4.47, 4.43, 4.41], "PBEsol": [4.47, 4.43, 4.42], "LDA": [4.5, 4.45, 4.44]}, "normal to the film": {"static_permittivity's_numerical_range": {"r²SCAN+rVV10": [21.2, 21.9], "PBEsol": [22.9, 23.8], "LDA": [21.3, 22.0]}, "permittivity_between_fields_of_±1_MV_per_cm": {"r²SCAN+rVV10": 21.5, "PBEsol": 23.4, "LDA": 21.7}, "polarisation_gained_in_each_field_uC_per_cm2": {"r²SCAN+rVV10": [1.81, 1.81], "PBEsol": [1.98, 1.98], "LDA": [1.84, 1.84]}, "energy_stored_in_each_field_J_per_cm3": {"r²SCAN+rVV10": [0.91, 0.91], "PBEsol": [0.99, 0.99], "LDA": [0.92, 0.92]}}, "soft_mode_along_a_b_c_per_cm": {"r²SCAN+rVV10": [101, 69, 163], "PBEsol": [92, 56, 153], "LDA": [96, 56, 159]}, "its_share_of_the_ions'_permittivity": {"r²SCAN+rVV10": [0.35, 0.66, 0.14], "PBEsol": [0.42, 0.78, 0.17], "LDA": [0.38, 0.78, 0.17]}, "the_cell's_lowest_and_highest_optical_vibration_per_cm": {"PBEsol": [56, 770]}, "gap_eV": {"r²SCAN+rVV10": 4.85, "PBEsol": 4.26, "LDA": 4.25, "HSE06": 6.0, "dielectric-dependent hybrid": 6.51}, "dielectric-dependent_hybrid's_share_of_exact_exchange": 0.225, "space_group": {"r²SCAN+rVV10": "P2_1/m", "PBEsol": "P2_1/m", "LDA": "P2_1/m"}, "a_b_c_A": {"r²SCAN+rVV10": [4.096, 4.096, 3.915], "PBEsol": [4.094, 4.094, 3.912], "LDA": [4.056, 4.056, 3.875]}, "angles_deg": {"r²SCAN+rVV10": [90.0, 91.9, 90.0], "PBEsol": [90.0, 91.9, 90.0], "LDA": [90.0, 92.1, 90.0]}, "volume_per_formula_unit_A3": {"r²SCAN+rVV10": 65.64, "PBEsol": 65.52, "LDA": 63.69}, "mean_polar_shift_of_Hf_along_a_b_c_A": {"r²SCAN+rVV10": [0.0, 0.0, 0.0], "PBEsol": [0.0, 0.0, 0.0], "LDA": [0.0, 0.0, 0.0]}, "mean_angle_at_the_anions_that_join_octahedra_deg": {"r²SCAN+rVV10": 147.3, "PBEsol": 147.0, "LDA": 146.1}, "as_a_film": {"normal_along_a_b_c": [0.02, 0.0, 1.0], "mean_stress_in_the_plane_GPa": {"r²SCAN+rVV10": 10.1, "PBEsol": 9.6, "LDA": 10.2}, "energy_over_the_stress-free_cell_meV_per_formula_unit": {"r²SCAN+rVV10": 124.1, "PBEsol": 117.7, "LDA": 122.5}}, "what_explains_them_in_r²SCAN+rVV10": {"by_element": {"Ca": {"mean_bond_A": 2.489, "shortest_bond_A": 2.36, "coordination": 6.4, "largest_shift_A": 0.29, "mean_PBEsol_born_charge_along_a_b_c_e": [2.47, 2.39, 2.43]}, "Hf": {"mean_bond_A": 2.1, "shortest_bond_A": 2.054, "coordination": 5.9, "largest_shift_A": 0.0, "mean_PBEsol_born_charge_along_a_b_c_e": [5.56, 5.52, 5.71]}, "O": {"largest_shift_A": 0.63, "mean_PBEsol_born_charge_along_a_b_c_e": [-2.68, -2.64, -2.71]}}, "framework's_bonds": {"ideal": 24, "lost": 0, "new": 0}, "valence_edge": {"over_the_mean_potential_at_the_oxygen_cores_eV": 121.51, "elements'_shares": {"O": 0.94, "Hf": 0.05}}, "conduction_edge": {"over_the_mean_potential_at_the_oxygen_cores_eV": 126.36, "elements'_shares": {"Hf": 0.82, "Ca": 0.11, "O": 0.07}}}, "changes": {"from": "perovskite CaHfO₃, as a (001) film at 0% biaxial strain", "1000 over the static permittivity normal to the film": {"r²SCAN+rVV10": 3.9, "PBEsol": 3.7, "LDA": 4.3, "methods_agree_on_the_sign": "yes"}, "1000 over the mean static permittivity": {"r²SCAN+rVV10": -16.7, "PBEsol": -17.8, "LDA": -18.6, "methods_agree_on_the_sign": "yes"}, "the permittivity between fields of ±1 MV/cm normal to the film": {"r²SCAN+rVV10": -1.9, "PBEsol": -2.2, "LDA": -2.2, "methods_agree_on_the_sign": "yes"}, "the gap, in eV": {"r²SCAN+rVV10": -0.2, "PBEsol": -0.19, "LDA": -0.18, "HSE06": -0.17, "dielectric-dependent hybrid": -0.18, "methods_agree_on_the_sign": "yes"}}, "r²SCAN+rVV10_structure": {"cell_A": [[3.966, 0.0, 3.913], [-4.225, 0.0, 3.913], [0.0, -8.191, 0.0]], "fractional_positions": {"Ca": "0.0084 0.9517 0.5000; 0.9916 0.0483 0.0000; 0.4819 0.4514 0.5000; 0.5181 0.5486 0.0000", "Hf": "0.0000 0.5000 0.7500; 0.0000 0.5000 0.2500; 0.5000 0.0000 0.7500; 0.5000 0.0000 0.2500", "O": "0.9012 0.5309 0.5000; 0.0988 0.4691 0.0000; 0.1995 0.2019 0.7005; 0.5970 0.0415 0.5000; 0.1995 0.2019 0.2995; 0.4030 0.9585 0.0000; 0.3021 0.7009 0.6923; 0.3021 0.7009 0.3077; 0.6979 0.2991 0.8077; 0.8005 0.7981 0.7995; 0.6979 0.2991 0.1923; 0.8005 0.7981 0.2005"}}, "run_times": ["a search with the learned potential PET-MAD, 2 runs (20 atoms): 56 to 97 s each on 16 vCPUs (AMD EPYC, Intel Xeon).", "PBEsol relaxation in VASP, 4 runs (20 atoms): 110 to 241 s each on 16 vCPUs (AMD EPYC).", "PBEsol forces on displaced atoms in VASP, 5 runs (20 atoms): 459 to 783 s each on 16 vCPUs (AMD EPYC, Intel Xeon).", "r²SCAN+rVV10 relaxation in VASP, 2 runs (20 atoms): 457 to 703 s each on 16 vCPUs (AMD EPYC, Intel Xeon).", "PBEsol permittivity and Born charges by perturbation theory in VASP, 3 runs (20 atoms): 519 to 601 s each on 16 vCPUs (AMD EPYC).", "r²SCAN+rVV10 forces on displaced atoms in VASP, 5 runs (20 atoms): 588 to 766 s each on 16 vCPUs (AMD EPYC, Intel Xeon).", "r²SCAN+rVV10 relaxation under constant forces in VASP (20 atoms): 882 s on 16 vCPUs (AMD EPYC).", "r²SCAN+rVV10 levels on a fine mesh in VASP (20 atoms): 361 s on 16 vCPUs (AMD EPYC).", "PBEsol relaxation under constant forces in VASP (20 atoms): 134 s on 16 vCPUs (Intel Xeon).", "PBEsol levels on a fine mesh in VASP, 3 runs (20 atoms): 119 to 204 s each on 16 vCPUs (AMD EPYC, Intel Xeon).", "LDA relaxation in VASP, 2 runs (20 atoms): 231 to 471 s each on 16 vCPUs (AMD EPYC).", "LDA forces on displaced atoms in VASP, 3 runs (20 atoms): 153 to 535 s each on 16 vCPUs (AMD EPYC, Intel Xeon).", "LDA permittivity and Born charges by perturbation theory in VASP (20 atoms): 452 s on 16 vCPUs (AMD EPYC).", "LDA relaxation under constant forces in VASP (20 atoms): 155 s on 16 vCPUs (AMD EPYC).", "LDA levels on a fine mesh in VASP (20 atoms): 165 s on 16 vCPUs (AMD EPYC).", "HSE06 single point in VASP, 2 runs (20 atoms): 391 to 555 s each on 32 vCPUs (AMD EPYC).", "dielectric-dependent hybrid single point in VASP (20 atoms): 481 s on 32 vCPUs (Intel Xeon)."]}